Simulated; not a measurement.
{"formula": "Bi2O2S", "space_group": "Pnnm", "property": "dielectric response", "method": {"name": "r²SCAN perturbation theory, at 0 K", "program": "dft"}, "notes": ["The indices and the reflectance, at normal incidence, hold well below the gap and above the vibrations, and the polarisability is by Clausius and Mossotti's relation. A single permittivity is a mean over directions, and the single index and the reflectance follow from the mean electronic permittivity. The principal indices are listed lowest first, and the birefringence is their spread.", "Tensors have x along a and y in the plane of a and b, and a Born tensor is that of the atom at its site's listed position, with a row for each direction of the field.", "The listed frequencies are harmonic, at Γ and transverse, with each degenerate set given once. Stability away from Γ wasn't calculated.", "The remaining notes are on the crystal's structure and ground state.", "Without spin–orbit coupling, the gap in r²SCAN of a compound of Pb, Bi or Po can be far wider than the real one, as it is in PbTe and Bi₂Te₃.", "With spin–orbit coupling a gap in r²SCAN is usually too narrow, so it needn't be nearer the real one than the gap without."], "caution": "Some of these results are doubtful; see the notes after them.", "structure": {"cell": {"a": 3.92, "b": 11.965, "c": 3.849}, "sites": [["Bi", "4g", 0.1111, 0.3556, 0], ["O", "4g", 0.4232, 0.7486, 0], ["S", "2a", 0, 0, 0]], "relaxed_in": "r²SCAN", "starting_structure": "a calculated one from the Materials Project"}, "values": {"static_permittivity": null, "electronic_permittivity": 9.23, "ionic_permittivity": null, "refractive_index": 3.04, "principal_refractive_indices": [2.906, 3.016, 3.185], "birefringence": 0.279, "reflectance_below_the_gap": 0.255, "electronic_polarisability_Å3_per_formula_unit": 15.8, "static_permittivity_tensor": null, "electronic_permittivity_tensor": [[9.1, 0, 0], [0, 8.45, 0], [0, 0, 10.1]], "born_charges_e": [{"site": "Bi", "mean": 5.48, "tensor": [[5.28, 0.16, 0], [0.53, 5.23, 0], [0, 0, 5.93]]}, {"site": "O", "mean": -3.66, "tensor": [[-3.57, 0.62, 0], [0.13, -3.63, 0], [0, 0, -3.8]]}, {"site": "S", "mean": -3.64, "tensor": [[-3.43, 0.39, 0], [0.98, -3.21, 0], [0, 0, -4.27]]}], "infrared_active_frequencies_cm-1": [37, 47, 62, 71, 118, 147, 229, 272, 283, 388, 391, 481], "permittivity_that_each_adds": null, "other_optical_frequencies_cm-1": [17, 30, 42, 64, 78, 81, 124, 164, 264, 277, 391, 428, 433, 438, 546], "highest_polar_longitudinal_frequency_cm-1": 544}, "ground_state": {"method": "r²SCAN", "program": "dft", "energy_above_hull_meV_per_atom": 0, "magnetic_order": "none"}, "notes_on_the_results": {"notes": ["The static permittivity is too unsure to count as a result. It rests on a polar vibration so soft, at 47 cm⁻¹, that a small error in the forces would change it by more than a fifth. As calculated, the static permittivity would be 124 along a, 329 along b and 440 along c, with a mean of 298. The lowest vibration that adds 0.1 or more is at 37 cm⁻¹ (kinetic energy 48% Bi and 45% S). The polar vibrations' mean frequency, weighted by what each adds and taken over inverse squares, is only roughly 45 cm⁻¹.", "The lowest optical vibration's kinetic energy is 97% Bi, and the highest one's 94% O.", "The lowest vibration at Γ, at 17 cm⁻¹, is too near zero to tell whether the crystal would distort.", "With so narrow a gap the electronic permittivity can be far off.", "The structure's symmetry forbids piezoelectricity."], "on_the_method": {"known_error": "In our tests of r²SCAN on salts of Pb or Bi, without spin–orbit coupling, no electronic permittivity under 10 was compared with a measurement."}}, "run_times": {"this_property": ["r²SCAN DFPT Γ-point phonons, permittivity and Born charges with their ground state (10 atoms, 100 k-points, 400-point k-mesh for the field's response in a reduced basis): 4.5 min on 16 vCPUs (Intel Xeon)."]}}